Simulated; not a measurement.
{"step": "Al(iPr-amd)Cl* → AlCl* + iPr-amd*", "abbreviations": {"iPr-amd": "N,N'-diisopropylacetamidinate, C8H17N2"}, "face": "Ni₂Al₃(10-11)", "about": "Part of a network of reactions for the thermal atomic layer deposition of Ni2Al3 on itself. The slab was cut from the crystal at rev-vdW-DF2's lattice (a = 4.023, c = 4.895 Å), and is 8.5 Å thick, with its lowest 56% of atoms held and Al outermost. In rev-vdW-DF2 it had the lowest surface energy of 27 endings of 9 low-index faces that aren't polar, each in its smallest cell, at chemical potentials midway between those of the film's equilibria with its two neighbouring solids. In rev-vdW-DF2's tests of this slab with Cl, CO and an adatom, a finer k-mesh than the energies' moved an energy of adsorption by up to 0.01 eV (0.9%), a wider cell (where the site was the same) by 0.01 eV (0.9%), and more held layers by 0.04 eV (2.9%), where the percentages are of those energies' mean size.", "method": "Plane-wave PAW DFT in our DFT code. rev-vdW-DF2 made the structures and vibrations, from starts that learned potentials proposed, and r²SCAN+rVV10, optB88-vdW and RPBE are single points on those structures. optB88-vdW is close kin to rev-vdW-DF2, so their agreement shows little, and RPBE has no dispersion, so it binds large fragments too weakly. A star marks what is adsorbed. Each fragment is alone in its cell on a clean face, where a film that grows is crowded and rough. Energies are electronic, with no zero-point energy unless they say so. The slab is Al96Ni48, with its lowest 80 atoms held, in a cell of 1.93 nm² by 27.5 Å, with a dipole correction. Its k-mesh is 2×2 shifted for structures and 3×3 for energies, which are extrapolated from a Gaussian smearing of 0.2 eV. Each energy had a search for lower electronic states. rev-vdW-DF2's also tested for a magnet, and the other methods have spin only where it found one. Wavenumbers are with the slab held still, so by the reduced mass the stretch of a bond to one of its atoms is too low, by up to about half where that atom is much the lighter. Reactants and products are each at their lowest found, and apart, from runs that aren't among those timed here. Atoms count as bonded within 1.22 times the sum of their covalent radii plus 0.1 Å, and hollows of different stacking aren't told apart.", "search": "The learned potential PET-MAD began 32 scans, and refined the lowest, which it also tried at 24 other places. Another learned potential climbed from 32 copies of the lowest tops. DFT tried 2 of the lowest paths, and a lower one may exist. Moves between sites and conformers are taken to be faster than the step. One calculator jumped between all these structures, which is the likely cause of any warning on its trajectory's energy.", "known_errors": ["Against 15 barriers of small molecules on Ru, Rh, Ir and NiAl, derived from measurements (three are those of functionals that match molecular beams, one of them RPBE), the mean absolute error was 0.41 eV (46% of the mean size) in rev-vdW-DF2, 0.50 (55%) in r²SCAN+rVV10, 0.35 (39%) in optB88-vdW and 0.16 (18%) in RPBE. On average rev-vdW-DF2 put the 7 from the gas 0.56 eV (77%) too low, the 5 splittings on the surface 0.29 eV (31%) too low and the 3 recombinations 0.28 eV (22%) too high. In rev-vdW-DF2, 29 differences between them of over 0.2 eV (0.87 on average) were 58% off, and 86% had the right sign. So rev-vdW-DF2 missed our pass mark (0.2 eV and 25%, with differences under 50% off and 85% right in sign). RPBE met it. Trends between faces are barely tested. No measured case had a halogen, a precursor or a large ligand, or was on Mo or a silicide.", "In all 26 whole reactions that were checked against tabulated enthalpies (of metal halides, carbonyls and RuO₄), all four methods put the way from the gaseous precursor to the film too far uphill, by a mean 1.6 to 1.9 eV a molecule (47% to 57% of the mean size). Their spread doesn't show this error, and how it's shared among the steps is unknown.", "A random 162 steps were searched again on PET-MAD alone, about three times as hard and from another seed. In rev-vdW-DF2 its top was over 0.1 eV lower (about 14% of a typical barrier) in 24, and that much higher in 11. Only 10 of the lower ones were converged saddles that lead to the products, and those were at most 0.5 eV lower.", "As a test of the program alone, VASP made r²SCAN+rVV10 single points on the same structures for 1099 steps of smaller fragments without spin. Its barriers differed from our DFT code's by a mean 0.004 eV (0.6% of their mean size), and by at most 0.03."], "outcome": "The top is a saddle that was converged on DFT's forces, with a negative curvature along its mode. DFT relaxations from its two sides gave the structures before and after it. Those could stop at 0.05 eV/Å, so either may be a shelf and no true minimum.", "top_above_the_reactants_eV": {"rev-vdW-DF2": 1.16, "r²SCAN+rVV10": 1.32, "optB88-vdW": 1.19, "RPBE": 0.9, "range": "0.42 eV, 37% of their mean size (0.16 eV without RPBE)"}, "reaction_energy_eV": {"rev-vdW-DF2": -0.08, "r²SCAN+rVV10": -0.04, "optB88-vdW": -0.03, "RPBE": -0.84, "range": "0.81 eV, 327% of their mean size (0.05 eV without RPBE)", "signs": "too near zero to tell"}, "rates": {"about": "By transition-state theory, at kT/h over the highest in free energy of the top and the two sides, with no tunnelling, diffusion or count of equivalent paths. Where two fragments meet, a constant is per site, and is to be multiplied by both coverages. The adsorbate's atoms vibrate harmonically on a rigid slab, with imaginary modes and those under 50 cm⁻¹ raised to that, which understates the entropy of what is loosely bound.", "°C": [200, 300, 400], "forward": {"rev-vdW-DF2_zero_point_change_to_the_top_eV": 0.02, "rev-vdW-DF2_prefactor_over_the_top_at_300_°C_per_s": "6.0e+13", "log10_rate_constant_per_s": {"rev-vdW-DF2": [1.1, 3.4, 5.0], "r²SCAN+rVV10": [-0.5, 2.0, 3.8], "optB88-vdW": [0.8, 3.1, 4.7], "RPBE": [4.0, 5.7, 7.0], "range": [4.5, 3.7, 3.2], "range_without_RPBE": [1.6, 1.4, 1.2]}}, "backward": {"rev-vdW-DF2_zero_point_change_to_the_top_eV": -0.03, "rev-vdW-DF2_prefactor_over_the_top_at_300_°C_per_s": "6.2e+11", "log10_rate_constant_per_s": {"rev-vdW-DF2": [-1.1, 1.1, 2.7], "r²SCAN+rVV10": [-2.4, 0.1, 1.8], "optB88-vdW": [-0.9, 1.3, 2.9], "RPBE": [-6.5, -3.3, -1.0], "range": [5.6, 4.6, 3.9], "range_without_RPBE": [1.5, 1.2, 1.1]}}}, "in_rev-vdW-DF2": {"apart": {"Al(iPr-amd)Cl*": "Al to 3 Al; C to 1 Al; N to 1 Al (×2)", "AlCl*": "Al to 4 Al", "iPr-amd*": "N to 1 Al (×2)"}, "along_the_path": {"before": {"eV_against_the_top_on_the_structures_mesh": -0.32, "parting_Al1–N18_Å": 1.94, "bonded": "Al to 4 Al; N to 1 Al"}, "top": {"eV_against_the_top_on_the_structures_mesh": 0.0, "parting_Al1–N18_Å": 2.66, "bonded": "Al to 2 Al; N to 1 Al (×2)"}, "after": {"eV_against_the_top_on_the_structures_mesh": -0.98, "parting_Al1–N18_Å": 4.16, "bonded": "Al to 4 Al; N to 1 Al (×2)"}}, "at_the_top": {"bonds_to_the_slab_Å": {"Al1–Al(s)": [2.49, 2.58], "N7–Al(s)": [1.97], "N18–Al(s)": [2.11]}, "own_bonds_Å": {"C2–C6": 1.51, "C6–N7": 1.34, "N7–C8": 1.49, "C8–C10": 1.54, "C8–C14": 1.53, "C6–N18": 1.37, "N18–C19": 1.51, "C19–C21": 1.52, "C19–C25": 1.53, "Al1–Cl29": 2.17}, "bader_charge_e": -1.51, "bader_charges_e": {"Al1": 0.39, "C2": 0.01, "C6": 0.94, "N7": -1.35, "C8": 0.32, "C10": 0.01, "C14": 0.02, "N18": -1.31, "C19": 0.31, "C21": 0.01, "C25": 0.01, "Cl29": -0.83}, "work_function_eV": {"clean": 3.88, "with_it": 3.58}, "largest_move_of_a_slab_atom_Å": 0.38, "wavenumbers_cm-1": "116i 44 48 59 70 92 96 116 130 136 152 157 169 178 194 202 203 221 239 244 279 299 348 389 420 434 467 483 490 503 574 679 778 805 865 898 901 903 928 934 994 1004 1008 1086 1103 1111 1127 1152 1155 1251 1291 1297 1325 1342 1348 1352 1360 1363 1368 1411 1413 1418 1419 1427 1431 1439 1445 1456 1463 1482 2735 2903 2931 2931 2941 2967 2973 2986 2991 3000 3002 3007 3010 3010 3028 3035 3156", "structure_Å": "Al1 0.00 0.00 2.14; C2 -3.25 -0.17 4.38; H3 -2.32 -0.15 4.97; H4 -3.83 -1.05 4.67; H5 -3.84 0.71 4.65; C6 -2.93 -0.18 2.90; N7 -3.21 0.90 2.16; C8 -3.58 2.20 2.77; H9 -3.65 2.87 1.88; C10 -4.97 2.31 3.41; H11 -5.37 3.32 3.23; H12 -4.97 2.17 4.50; H13 -5.67 1.59 2.96; C14 -2.46 2.82 3.61; H15 -2.29 2.30 4.56; H16 -1.51 2.81 3.05; H17 -2.71 3.87 3.84; N18 -2.32 -1.28 2.36; C19 -2.13 -2.42 3.32; H20 -1.91 -1.99 4.31; C21 -0.92 -3.29 3.01; H22 0.02 -2.71 2.98; H23 -1.02 -3.83 2.05; H24 -0.82 -4.06 3.80; C25 -3.39 -3.29 3.44; H26 -3.31 -3.95 4.32; H27 -4.31 -2.70 3.54; H28 -3.50 -3.93 2.55; Cl29 0.31 0.13 4.28; Al(s) -0.26 1.44 0.02; Al(s) 0.44 -1.33 0.08; Al(s) -2.96 0.96 0.21; Al(s) -2.29 -1.65 0.29"}}, "notes": ["Whatever has over nine atoms other than H is in a wider cell than the rest. Each energy is taken against its own cell's clean slab."], "run_times": ["a search for a fragment's poses with the learned potential PET-MAD (173 atoms): 1,431 s on 16 vCPUs (Intel Xeon).", "a search for a step's saddles with the learned potential PET-MAD (173 atoms): 5,602 s on 16 vCPUs (AMD EPYC).", "rev-vdW-DF2 search for a saddle and its ends in our DFT code, with the learned potential PET-MAD choosing the steps, 2 runs (173 atoms): 1,090 to 2,097 s each on 16 vCPUs (AMD EPYC, Intel Xeon).", "rev-vdW-DF2 relaxation of a slab in our DFT code (144 atoms): 128 s on 16 vCPUs (Intel Xeon).", "rev-vdW-DF2 single point on a slab in our DFT code, with a search for lower electronic states, 2 runs (144 atoms): 99 to 707 s each on 16 vCPUs (AMD EPYC, Intel Xeon).", "r²SCAN+rVV10 single point on a slab in our DFT code, with a search for lower electronic states, 2 runs (144 to 173 atoms): 370 to 380 s each on 16 vCPUs (AMD EPYC, Intel Xeon).", "optB88-vdW single point on a slab in our DFT code, with a search for lower electronic states, 2 runs (144 to 173 atoms): 102 to 125 s each on 16 vCPUs (AMD EPYC).", "RPBE single point on a slab in our DFT code, with a search for lower electronic states, 2 runs (144 to 173 atoms): 76 to 128 s each on 16 vCPUs (AMD EPYC).", "searches for saddles and their ends with a learned potential, and not DFT (173 atoms): 41 s on one shared H100.", "a run of our DFT code that needed more memory (173 atoms): 451 s on 16 vCPUs (Intel Xeon).", "rev-vdW-DF2 single point on a slab in our DFT code, with a search for lower electronic states (173 atoms): 472 s on 32 vCPUs (AMD EPYC).", "rev-vdW-DF2 force constants of an adsorbate by finite differences in our DFT code, 5 runs (173 atoms): 1,268 to 3,906 s each on 16 vCPUs (AMD EPYC, Intel Xeon)."]}